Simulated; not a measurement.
{"formula": "In2ZrBr6", "space_group": "P4/mnc", "property": "relaxed structure and formation energy", "method": {"name": "r²SCAN+rVV10", "program": "dft", "known_error": "On compounds with a large volume per atom in our tests, it missed measured formation enthalpies by 0.06 eV per atom and volumes by 1.7% on average. Its competing phases and elements may have used any of our builds. Put on one zero, their energies agreed within 0.13 meV per atom in nine of ten, but about one magnetic run in fifty ended in another state."}, "notes": ["The hull is built from a list of measured and predicted phases of these elements, in the same method. Most of those were relaxed by a learned potential and then loosely by DFT, which in a few left the potential's cell as it was.", "In our tests the cohesive energies of 22 transition metals missed by 0.4 eV per atom on average, and a compound carries its elements' errors in proportion.", "A label such as Br1 counts that element's sites, in the structure's order.", "A real form can lie above another if it is made at high pressure or temperature. DFT can also misrank two forms, as r²SCAN puts rutile above anatase, and hcp Co above bcc.", "The gap of a halide in r²SCAN+rVV10 is typically 25 to 35% too narrow, by our tests."], "caution": "Some of these results are doubtful; see the notes after them.", "values": {"formation_energy_eV_per_atom": -1.239, "energy_above_hull_meV_per_atom": 6, "cohesive_energy_eV_per_atom": 3.48, "band_gap_eV": 2.34, "gap_is_direct": false, "least_direct_gap_eV": 2.36, "density_g_per_cm3": 4.7, "volume_Å3_per_atom": 31.42, "magnetic_order": "none", "dimensions_of_bonding": 3, "is_polar": false, "nearest_neighbours_Å": {"Zr–Br": 2.62, "In–Br": 3.36}, "neighbours": {"In": "8 Br (4 at 3.36 and 4 at 3.60 Å) [distorted InBr₈ cube; 4 more Br at 4.14 Å]", "Zr": "6 Br (4 at 2.62 and 2 at 2.64 Å) [ZrBr₆ octahedron]", "Br1": "1 Zr at 2.64 Å and 4 In at 3.60 Å", "Br2": "1 Zr at 2.62 Å and 2 In at 3.36 Å"}, "lowest_mixture_of_other_formulas": [{"formula": "ZrBr4", "space_group": "P2/c", "share_of_atoms": 0.556, "formation_energy_eV_per_atom": -1.582, "structure_is_by_analogy": true}, {"formula": "InBr", "space_group": "Cmcm", "share_of_atoms": 0.444, "formation_energy_eV_per_atom": -0.741, "structure_is_from": "the Materials Project"}], "energy_above_that_mixture_meV_per_atom": -30}, "structure": {"cell": {"a": 7.206, "c": 10.891}, "sites": [["In", "4d", 0, 0.5, 0.25], ["Zr", "2a", 0, 0, 0], ["Br", "4e", 0, 0, 0.2424], ["Br", "8h", 0.1943, 0.3071, 0]], "relaxed_in": "r²SCAN+rVV10", "before_relaxation": {"source": "a calculated one from the Materials Project", "space_group": "P4/mnc", "cell": {"a": 7.322, "c": 11.03}, "sites": [["In", "4d", 0, 0.5, 0.25], ["Zr", "2a", 0, 0, 0], ["Br", "4e", 0, 0, 0.2393], ["Br", "8h", 0.1882, 0.3057, 0]]}}, "notes_on_the_results": {"notes": ["A learned potential took the relaxation's first steps, and DFT finished it. Its relaxation looked for no distortion of lower symmetry, except any that an order of spins or orbitals brings. A separate calculation of its harmonic phonons, in the same method, gave an imaginary mode. That may mean that the crystal would distort at 0 K. These values are for the structure as given.", "Through its 8 Br, In shares edges with 6 In and 4 Zr, and corners with 4 In. Through its 6 Br, Zr shares edges with 8 In.", "The formation energy is relative to fcc In, ω-Zr (lower in r²SCAN+rVV10 than its usual form) and solid Br₂.", "The crystal lies 6 meV per atom above another structure of this formula, one from OQMD in space group P2_1/c. That structure has a formation energy of −1.244 eV per atom and 31.9 Å³ per atom, and is listed with 18 atoms in its primitive cell. On its own mesh of k-points, that structure's gap is 2.0 eV in r²SCAN+rVV10.", "The relaxed crystal is itself among the listed phases, one from the Materials Project, and the Materials Project or the COD lists a sample in its space group.", "No moments survive from a start with parallel spins.", "The band gap is indirect, from M to Γ. The least direct gap lies at Γ."]}, "run_times": {"relaxation_and_ground_state": ["r²SCAN+rVV10 single point (18 atoms, 16 k-points, spin-polarised): 25 s on 4 vCPUs (AMD EPYC).", "r²SCAN+rVV10 relaxation, 2 runs (18 atoms): 9 s (16 k-points, 5 steps) and 11 s (64 k-points, 2 steps) on 16 vCPUs (AMD EPYC).", "r²SCAN+rVV10 single point with band energies (18 atoms, 36 k-points, bands at 29 k-points): 11 s on 16 vCPUs (AMD EPYC).", "r²SCAN+rVV10 single point with band energies (18 atoms, 36 k-points, bands at 6 k-points): 16 s on 4 vCPUs (AMD EPYC).", "Together these used 11 vCPU-minutes."]}}